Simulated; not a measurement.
{"formula": "K2Hg(CN)4", "space_group": "Fd-3m", "property": "the elastic constants, and the bulk, shear and Young's moduli, in a hybrid", "method": {"name": "small strains in a hybrid, starting from the crystal as relaxed in HSEsol", "program": "dft", "run_in": "HSEsol", "as_run": ["The DFT code strained the relaxed crystal in HSEsol. Its stresses are corrected for a coarse k-mesh by runs of r²SCAN."], "in_general": "The crystal is strained slightly along each independent direction, in the hybrid that relaxed it and its own magnetic order. Each cell's atoms are relaxed on a coarse k-mesh, and r²SCAN's change of stress on a fine one corrects for that, except in a magnetic or correlated insulator, or where a strain nearly closes r²SCAN's gap. The moduli are Hill's means at 0 K. The DFT code relaxes the crystal and each strained cell's atoms, and gives the stresses. Our own scripts combine them and fit the constants."}, "notes": ["The DFT code strained the relaxed crystal in HSEsol. Its stresses are corrected for a coarse k-mesh by runs of r²SCAN."], "structure": {"origin_choice": 2, "cell": {"a": 12.77}, "sites": [["K", "16c", 0, 0, 0], ["Hg", "8b", 0.375, 0.375, 0.375], ["C", "32e", 0.277, 0.277, 0.277], ["N", "32e", 0.2247, 0.2247, 0.2247]], "relaxed_in": "HSEsol", "starting_structure": "a calculated one from the Materials Project"}, "values": {"bulk_modulus_in_GPa": 16, "shear_modulus_in_GPa": 4, "Young's_modulus_in_GPa": 10}, "notes_on_the_results": {"notes": ["Elastic constants in GPa (atoms relaxed under strains of about 1%): C₁₁ = 22.9, C₁₂ = 13.3, C₄₄ = 3.1.", "A polycrystal, by Hill's mean: bulk modulus 16.5 GPa, shear modulus 3.7 GPa, Young's modulus 10.3 GPa, Poisson's ratio 0.40.", "Held at the hybrid's lattice and not its own, and with its atoms relaxed, r²SCAN gives a bulk modulus of 18.4 GPa and a shear modulus of 2.4 GPa."]}, "run_times": {"this_calculation": ["r²SCAN relaxation in a fixed cell for the elastic constants, 3 runs (22 atoms, 4×4×4 k-mesh): from 15 s (3 steps) to 46 s (5 steps) on 16 vCPUs, summing to 95 s.", "HSEsol relaxation in a fixed cell for the elastic constants, 2 runs (22 atoms, 2×2×2 k-mesh): 83 s (3 steps) and 5.3 min (4 steps) on 16 vCPUs.", "r²SCAN single point for the elastic constants, 4 runs (22 atoms): from 9 s (2×2×2 k-mesh) to 18 s (4×4×4 k-mesh) on 4 vCPUs (AMD EPYC), summing to 55 s.", "Together these used 2.3 vCPU-hours."]}}